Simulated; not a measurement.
{"series": "Ions by the loss of Me from BMe3L (L neutral), in the gas", "what_changes": "the ligand L", "about": "These values are gathered from the members' own records, and the series may have further members that aren't given here. A pair of members is compared in the methods that have both. The methods disagree on it if two put it in opposite orders, each by more than any stated margin, and it's otherwise too close to tell if one is within that margin. Signs are counted likewise. A percentage is null where the mean size is within the margin. Agreement between methods doesn't show that they're right.", "quantities": [{"quantity": "the threshold at 0 K of dissociative attachment, with the electron on what is lost, in eV"}, {"quantity": "the threshold at 0 K of dissociative ionisation, in eV", "methods_and_checks": ["A threshold is the least energy that an electron has to bring for the parts at rest, with no barrier or resonance calculated, and a negative one means that the step gives out energy. Single points in PySCF, in a triple-zeta basis with diffuse functions (quadruple zeta for CCSD(T)), on ωB97X-D3(BJ) structures, with a shared spin–orbit shift and, unless the value is vertical, zero-point energy. A member may never have been made. Each ion has the lowest form that any start reached. Other isomers weren't searched for, and may lie lower. The check that follows covers only the members that are marked as within it. On 16 measured thresholds of dissociative ionisation (of halomethanes, three hydrides and three carbonyls), ωB97M-V is off by a mean of 0.25 eV (2.1%), which passes the limit of 3% that was set beforehand, as do its trends."], "members": [{"member": "e⁻ + BMe3(PH3) → BMe2(PH3)⁺ + CH3 + 2 e⁻ (L = PH3, phosphine)", "ωB97M-V": 9.06, "PBE0-D3(BJ)": 9.02, "r²SCAN-D4": 8.86, "B2GP-PLYP-D3(BJ)": 8.94, "CCSD(T)": 9.11}, {"member": "e⁻ + BMe3(PMe3) → BMe2(PMe3)⁺ + CH3 + 2 e⁻ (L = PMe3, trimethylphosphine)", "ωB97M-V": 8.38, "PBE0-D3(BJ)": 8.31, "r²SCAN-D4": 8.14, "B2GP-PLYP-D3(BJ)": 8.26, "CCSD(T)": 8.44}, {"member": "e⁻ + BMe3(AsH3) → BMe2(AsH3)⁺ + CH3 + 2 e⁻ (L = AsH3, arsine)", "note": "BMe3(AsH3) has its AsH3 only loosely held, 3.4 Å from B at the nearest, with no true bond.", "ωB97M-V": 9.37, "PBE0-D3(BJ)": 9.19, "r²SCAN-D4": 9.11, "B2GP-PLYP-D3(BJ)": 9.2, "CCSD(T)": 9.36}, {"member": "e⁻ + BMe3(NH3) → BMe2(NH3)⁺ + CH3 + 2 e⁻ (L = NH3, ammine)", "ωB97M-V": 8.65, "PBE0-D3(BJ)": 8.61, "r²SCAN-D4": 8.45, "B2GP-PLYP-D3(BJ)": 8.56, "CCSD(T)": 8.74}, {"member": "e⁻ + BMe3(NHMe2) → BMe2(NHMe2)⁺ + CH3 + 2 e⁻ (L = NHMe2, dimethylamine)", "ωB97M-V": 8.3, "PBE0-D3(BJ)": 8.24, "r²SCAN-D4": 8.09, "B2GP-PLYP-D3(BJ)": 8.18, "CCSD(T)": 8.37}, {"member": "e⁻ + BMe3(NMe3) → BMe2(NMe3)⁺ + CH3 + 2 e⁻ (L = NMe3, trimethylamine)", "ωB97M-V": 8.21, "PBE0-D3(BJ)": 8.13, "r²SCAN-D4": 8.0, "B2GP-PLYP-D3(BJ)": 8.08, "CCSD(T)": 8.27}, {"member": "e⁻ + BMe3(NCMe) → BMe2(NCMe)⁺ + CH3 + 2 e⁻ (L = NCMe, acetonitrile)", "ωB97M-V": 8.34, "PBE0-D3(BJ)": 8.3, "r²SCAN-D4": 8.14, "B2GP-PLYP-D3(BJ)": 8.28, "CCSD(T)": 8.47}, {"member": "e⁻ + BMe3(OH2) → BMe2(OH2)⁺ + CH3 + 2 e⁻ (L = OH2, aqua)", "ωB97M-V": 8.83, "PBE0-D3(BJ)": 8.77, "r²SCAN-D4": 8.65, "B2GP-PLYP-D3(BJ)": 8.74, "CCSD(T)": 8.91}, {"member": "e⁻ + BMe3(OMe2) → BMe2(OMe2)⁺ + CH3 + 2 e⁻ (L = OMe2, dimethyl ether)", "ωB97M-V": 8.37, "PBE0-D3(BJ)": 8.32, "r²SCAN-D4": 8.19, "B2GP-PLYP-D3(BJ)": 8.25, "CCSD(T)": 8.42}, {"member": "e⁻ + BMe3(thf) → BMe2(thf)⁺ + CH3 + 2 e⁻ (L = thf, tetrahydrofuran)", "ωB97M-V": 8.03, "PBE0-D3(BJ)": 7.97, "r²SCAN-D4": 7.82, "B2GP-PLYP-D3(BJ)": 7.91, "CCSD(T)": 8.09}, {"member": "e⁻ + BMe3(SMe2) → BMe2(SMe2)⁺ + CH3 + 2 e⁻ (L = SMe2, dimethyl sulfide)", "ωB97M-V": 8.65, "PBE0-D3(BJ)": 8.58, "r²SCAN-D4": 8.41, "B2GP-PLYP-D3(BJ)": 8.55, "CCSD(T)": 8.72}], "agreement": {"margin": 0.05, "all methods": {"on_each_member's_sign": {"agree": 11, "disagree": 0}, "on_each_pair's_order": {"agree": 48, "disagree": 0, "too_close_to_tell": 7}}, "PBE0-D3(BJ) against ωB97M-V": {"on_each_member's_sign": {"agree": 11, "disagree": 0}, "on_each_pair's_order": {"agree": 50, "disagree": 0, "too_close_to_tell": 5}, "mean_difference": -0.0682, "mean_absolute_difference_as_percent_of_the_mean_size": 0.8, "mean_absolute_difference_in_changes_between_members_as_percent_of_their_mean_size": 7.9}, "r²SCAN-D4 against ωB97M-V": {"on_each_member's_sign": {"agree": 11, "disagree": 0}, "on_each_pair's_order": {"agree": 49, "disagree": 0, "too_close_to_tell": 6}, "mean_difference": -0.212, "mean_absolute_difference_as_percent_of_the_mean_size": 2.5, "mean_absolute_difference_in_changes_between_members_as_percent_of_their_mean_size": 6.3}, "B2GP-PLYP-D3(BJ) against ωB97M-V": {"on_each_member's_sign": {"agree": 11, "disagree": 0}, "on_each_pair's_order": {"agree": 50, "disagree": 0, "too_close_to_tell": 5}, "mean_difference": -0.113, "mean_absolute_difference_as_percent_of_the_mean_size": 1.3, "mean_absolute_difference_in_changes_between_members_as_percent_of_their_mean_size": 6.7}, "CCSD(T) against ωB97M-V": {"on_each_member's_sign": {"agree": 11, "disagree": 0}, "on_each_pair's_order": {"agree": 49, "disagree": 0, "too_close_to_tell": 6}, "mean_difference": 0.0645, "mean_absolute_difference_as_percent_of_the_mean_size": 0.8, "mean_absolute_difference_in_changes_between_members_as_percent_of_their_mean_size": 7.8}}}, {"quantity": "the threshold at 0 K of dissociative attachment, with the electron on what remains, in eV"}]}